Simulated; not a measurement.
{"material": "amorphous Ge₂₅S₆₇Se₈", "nominal_atomic_percent": {"Ge": 25.0, "S": 67.0, "Se": 8.0}, "how_its_cells_were_made": "A learned potential (a NEP) cooled 6 melts of about 100 atoms (starting temperature 1200 K) at 0.7 K/ps, under 0.3 GPa, and another, PET-MAD, annealed them. VASP, in r²SCAN+rVV10 without spin, then relaxed each glass's atoms and volume at 0 K. The melts were cooled under a load, which was chosen to bring six trial glasses near their measured densities. So fast a quench leaves more disorder than a real glass has, and the composition may really crystallise or unmix.", "cell": "Number 2 of 6. One cell's values scatter about the glass's.", "atoms_in_the_cell": {"Ge": 25, "S": 67, "Se": 8}, "structure": {"method": "A learned potential's quench, last relaxed in r²SCAN+rVV10 by our DFT code.", "cubic_cell_side_angstrom": 14.216, "positions_angstrom": {"Ge": [[3.26, 4.86, 0.04], [9.11, 3.82, 10.19], [4.99, 13.71, 5.29], [3.06, 7.11, 7.09], [0.04, 11.06, 13.98], [7.79, 0.59, 10.85], [4.58, 0.3, 12.4], [1.04, 5.81, 1.77], [11.33, 8.74, 5.73], [1.82, 2.31, 11.61], [5.1, 2.44, 3.84], [13.82, 7.89, 8.31], [9.32, 12.71, 8.35], [7.44, 6.8, 10.25], [4.87, 5.77, 4.54], [8.25, 6.87, 13.72], [0.11, 9.91, 10.95], [13.08, 6.99, 3.45], [13.34, 1.62, 10.77], [5.29, 11.91, 13.48], [6.64, 4.67, 1.72], [10.5, 1.87, 12.69], [6.38, 9.5, 0.38], [12.15, 0.84, 7.63], [12.02, 0.35, 1.18]], "S": [[9.16, 7.16, 11.68], [11.14, 2.3, 0.55], [12.94, 2.45, 3.37], [5.82, 13.96, 14.14], [2.76, 5.42, 12.1], [7.03, 4.61, 10.4], [5.71, 8.2, 10.67], [3.71, 7.62, 5.01], [14.07, 3.22, 12.14], [2.97, 6.77, 1.14], [6.3, 6.48, 3.0], [5.54, 1.6, 5.86], [12.78, 8.33, 11.37], [11.51, 13.1, 8.48], [5.79, 5.18, 6.48], [3.62, 4.11, 3.79], [12.63, 2.59, 8.92], [11.55, 11.45, 1.93], [12.39, 10.12, 0.65], [5.36, 9.07, 8.81], [0.7, 5.85, 3.97], [11.29, 5.89, 4.24], [13.76, 6.86, 10.3], [8.55, 4.93, 0.58], [7.97, 9.22, 1.94], [10.17, 10.66, 5.96], [9.32, 8.62, 0.51], [1.45, 3.82, 0.88], [11.72, 7.64, 7.61], [0.71, 2.34, 3.79], [10.34, 4.84, 8.62], [5.65, 1.31, 10.73], [11.73, 0.34, 11.64], [7.16, 10.81, 12.98], [8.09, 12.67, 10.23], [2.95, 1.5, 13.35], [14.03, 14.15, 6.77], [13.75, 11.81, 11.94], [8.23, 13.86, 6.79], [13.38, 6.91, 1.22], [9.97, 7.46, 4.48], [8.49, 0.96, 12.94], [4.48, 10.55, 0.84], [6.73, 10.83, 5.05], [3.9, 12.45, 11.83], [10.52, 3.94, 11.91], [4.91, 10.69, 5.93], [7.13, 2.95, 3.07], [1.07, 0.56, 10.43], [4.13, 0.84, 2.59], [1.3, 1.31, 7.09], [2.08, 9.33, 11.86], [1.26, 9.18, 13.75], [0.88, 6.54, 7.09], [10.56, 12.89, 0.81], [8.85, 1.79, 9.33], [4.86, 12.42, 7.1], [4.04, 5.13, 7.58], [5.19, 3.77, 0.25], [3.22, 3.9, 10.8], [9.35, 10.5, 7.87], [3.35, 8.84, 8.51], [10.67, 1.79, 6.23], [9.73, 0.12, 5.47], [13.09, 9.04, 4.37], [12.17, 0.54, 3.4], [8.81, 5.4, 7.4]], "Se": [[5.95, 7.33, 13.71], [0.78, 3.07, 5.89], [0.98, 12.71, 1.17], [14.18, 0.36, 0.2], [6.44, 12.61, 3.71], [0.17, 10.17, 8.6], [2.95, 13.99, 4.13], [8.22, 7.42, 8.08]]}}, "density": {"method": "The volume that VASP's r²SCAN+rVV10 gave after the learned potential's quench.", "known_error": "It was about 4% under the measured density in 32 chalcogenide glasses and films.", "g_per_cm3": 2.66}, "thermal_conductivity": {"method": "Calculated by the harmonic theory of Allen and Feldman, in r²SCAN+rVV10 without spin, by our plane-wave PAW DFT code. That relaxed the cell's atoms again at its volume, to 0.003 eV/Å, and found its force constants by perturbation theory, at 300 eV and Γ. They were interpolated to 4×4×4 wavevectors, with the long-ranged forces of the Born charges. A mode's diffusivity sums its couplings to the others by the heat flux, and we gave that sum's delta function a Gaussian's standard deviation of 0.6 meV, which is four spacings of the lower half of the modes. The modes have Bose–Einstein statistics, and the structure is frozen at every temperature. Anharmonicity, the long free paths of sound waves, any electrons' heat and a film's interfaces are left out.", "known_error": "It usually reads low, and it failed its check on changes. For about 35 chalcogenide glasses and films at room temperature, it gave a median of about 0.75 of the measured value, and 0.6 to 1.15 for eight in ten. Most bulk selenides read about 0.7, as did Ge₂Sb₂Te₅, the best-measured film, while one laboratory's films and two Te-rich glasses mostly read high. It followed the changes among bulk Ge–Ga–Se glasses, but among like tellurides it did worse than assuming none. Other temperatures are unchecked, and many such glasses soften or crystallise below 600 K.", "at_300_k_w_per_m_k": 0.165, "along_x_y_and_z_at_300_k_w_per_m_k": [0.154, 0.174, 0.167], "by_temperature_w_per_m_k": {"100 K": 0.134, "150 K": 0.149, "200 K": 0.158, "250 K": 0.162, "300 K": 0.165, "400 K": 0.168, "500 K": 0.17, "600 K": 0.171}}, "dielectric_response": {"method": "Perturbation theory in r²SCAN+rVV10 by our DFT code, on one shifted k-point, with the ions' part from the harmonic modes at Γ. One soft mode can dominate that part in a cell.", "known_error": "These weren't checked against measurements, and defect levels in a quenched cell's gap can inflate them. In 99 chalcogenide cells the electronic constant was a median 6% above that of a method in VASP, and the static one 9%.", "electronic_dielectric_constant": 4.39, "static_dielectric_constant": 5.58, "mean_born_charges_e": {"Ge": 2.4, "S": -0.84, "Se": -0.47}}, "run_times": ["r²SCAN+rVV10 relaxation, perturbation theory with a field and Allen–Feldman sums in our DFT code (100 atoms): 659 s on 16 vCPUs (AMD EPYC)."]}